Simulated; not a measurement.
{"formula": "BaO2", "space_group": "I4/mmm", "property": "relaxed structure and ground state", "method": {"name": "PBEsol", "program": "dft", "in_general": "The crystal is relaxed with density functional theory in a plane-wave PAW code, using PBEsol, a GGA functional, with spin. DFT starts from a learned potential's guess (PET-MAD or PET-OMat) where that lies near the starting structure, and from the starting structure too where the guess goes far. A few collinear magnetic orders are tried wherever a moment survives, and the relaxation keeps the starting symmetry unless such an order lowers it. All this is at 0 K, for perfectly ordered crystals, without zero-point energy, spin–orbit coupling, a Hubbard U or long-range dispersion forces."}, "structure": {"cell": {"a": 3.773, "c": 6.756}, "sites": [["Ba", "2a", 0, 0, 0], ["O", "4e", 0, 0, 0.3913]], "relaxed_in": "PBEsol", "starting_structure": "a measured one from the Crystallography Open Database", "before_relaxation": {"space_group": "I4/mmm", "cell": {"a": 3.811, "c": 6.822}, "sites": [["Ba", "2a", 0, 0, 0], ["O", "4e", 0, 0, 0.391]]}}, "values": {"volume_Å3_per_atom": 16.03, "density_g_per_cm3": 5.85, "formation_energy_eV_per_atom": -1.985, "band_gap_eV": 2.06, "least_direct_gap_eV": 2.06, "magnetic_order": "none"}, "measured": ["Measured at an unlisted temperature: a = 3.811 Å and c = 6.822 Å (Wong-Ng and Roth, Physica C Superconductivity, 1994; COD 9013413). The relaxed volume is 2.9% smaller. In the measured cell, the relaxed fractional coordinates put every atom within 0.01 Å of its measured place."], "notes_on_the_results": {"notes": ["Relaxed BaO₂: space group I4/mmm, 3 atoms in the primitive cell, 16.03 Å³ per atom, 5.85 g/cm³", "Neighbours: Ba has 10 O (2 at 2.64 and 8 at 2.77 Å). O has 1 O at 1.47 Å and 5 Ba (1 at 2.64 and 4 at 2.77 Å). The shortest Ba–Ba distance is 3.77 Å.", "Formation energy: −1.985 eV per atom, from bcc Ba (space group Im-3m) and O₂ molecules.", "Magnetism: no moments survive from a start with parallel spins.", "Band gap (PBEsol): 2.06 eV, direct, at the zone-boundary point k = (0, 0, 1). Here k is in the reciprocal axes of the conventional cell."]}, "run_times": {"this_calculation": ["The learned potential PET-MAD, first guess at the structure, which DFT may not use (3 atoms): 10 s on 4 vCPUs (AMD EPYC).", "PBEsol single point, 2 runs (3 atoms): 1 s (800 k-points) and 2 s (200 k-points, spin-polarised) on 4 vCPUs (Intel Xeon).", "PBEsol relaxation (3 atoms, 200 k-points, 6 steps): 4 s on 4 vCPUs (Intel Xeon).", "PBEsol single point with band energies, 2 runs (3 atoms, 200 k-points): 1 s (bands at 3 k-points) and 2 s (bands at 105 k-points) on 4 vCPUs (Intel Xeon).", "Together these used 80 vCPU-seconds."]}}